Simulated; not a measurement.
{"formula": "Sr2Hf7O16", "space_group": "R-3", "property": "quasiparticle band gap", "method": {"name": "G₀W₀ from r²SCAN, without phonons or spin–orbit coupling, but for the values that name the coupling", "program": "dft", "known_error": "In our tests on 47 oxides of early transition metals, G₀W₀ from r²SCAN was nearly always too wide: by 0.3 eV on average against ten band gaps, and by 1.2 against 37 edges of absorption. With Ti, V or Cr that is probably partly because our basis is incomplete."}, "notes": ["For the gap with spin–orbit coupling, each band edge is moved as the coupling moves it in r²SCAN.", "Excitons absorb light below this gap: by some tens of meV in a covalent semiconductor, by up to several tenths of an eV in an oxide, and by 1 to 4 eV where molecular ions or separate groups, such as NO₂⁻ or VO₄³⁻, hold them.", "The DFT code gives the quasiparticle levels, and our own scripts extrapolate them in plane waves and k-points and interpolate them onto a denser mesh of k-points.", "Coordinates of k are in the reciprocal axes of the conventional cell."], "values": {"band_gap_eV": 6.69, "gap_type": "indirect", "valence_top_at": "zone-boundary point k = (0, 0, 1.5)", "conduction_bottom_at": "near k = (0.61, −0.32, 1.28)", "least_direct_gap_eV": 6.9, "least_direct_gap_at": "Γ", "numerical_error_eV": 0.1, "quasiparticle_weight_at_valence_top": 0.77, "quasiparticle_weight_at_conduction_bottom": 0.84, "gap_between_the_same_states_in_r²SCAN_eV": 5.02, "gap_between_the_same_states_with_bare_exchange_eV": 15.1, "band_gap_with_spin_orbit_eV": 6.68, "conduction_bottom_with_spin_orbit_at": "near k = (0.29, 0.37, 0.67)", "least_direct_gap_with_spin_orbit_eV": 6.89}, "structure": {"cell": {"a": 6.376, "c": 26.664}, "sites": [["Sr", "6c", 0, 0, 0.3337], ["Hf", "3a", 0, 0, 0], ["Hf", "18f", 0.0022, 0.3703, 0.8848], ["O", "6c", 0, 0, 0.2362], ["O", "6c", 0, 0, 0.4296], ["O", "18f", 0.0053, 0.2785, 0.9574], ["O", "18f", 0.0129, 0.2864, 0.1367]], "relaxed_in": "r²SCAN", "starting_structure": "a calculated one from the Materials Project"}, "ground_state": {"method": "r²SCAN", "program": "dft", "energy_above_hull_meV_per_atom": 4, "band_gap_eV": 5.02, "band_gap_with_spin_orbit_eV": 5.01, "magnetic_order": "none"}, "notes_on_the_results": {"notes": ["On 25 k-points, with the screening and the empty bands cut off at 100 eV, G₀W₀'s gap is an unconverged 6.27 eV. Extrapolating the mesh, from 8 and 25 points, changes that by 0.00 eV. Extrapolating the basis, by runs with harder PAW files and cutoffs of up to 260 eV on a coarser mesh, and by a remainder that is fitted to higher cutoffs in small cells, changes it by +0.42 eV. An edge lies between the mesh's points, where the correction is interpolated. The numerical error is about ±0.10 eV, mostly from the basis.", "Spin–orbit coupling changes r²SCAN's gap by under 0.02 eV."]}, "run_times": {"this_property": ["G₀W₀@r²SCAN quasiparticle energies with their ground state, 3 runs (25 atoms): from 31 s (4 k-points, 860 bands, 100 eV screening cutoff) to 64 s (2×2×2 k-mesh, 860 bands, 100 eV screening cutoff) on 4 vCPUs (Intel Xeon), summing to 2.5 min.", "G₀W₀@r²SCAN quasiparticle energies with their ground state, 2 runs (25 atoms): 25 s (4 k-points, 1,655 bands, 165 eV screening cutoff) and 45 s (25 k-points, 860 bands, 100 eV screening cutoff) on 16 vCPUs (AMD EPYC).", "G₀W₀@r²SCAN quasiparticle energies with their ground state (25 atoms, 4 k-points, 3,128 bands, 260 eV screening cutoff): 2.8 min on 60 vCPUs (Intel Xeon).", "r²SCAN single point with band energies, 2 runs (25 atoms, 32 k-points): 13 s (bands at 4 k-points) and 20 s (bands at 3 k-points) on 4 vCPUs (Intel Xeon).", "r²SCAN+SOC single point with band energies (25 atoms, 32 k-points, with a search for the band edges over many further k-points): 23 s on 16 vCPUs (AMD EPYC).", "Together these used 3.4 vCPU-hours."]}}